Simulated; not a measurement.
{"formula": "BaPdSnSb", "space_group": "Cmcm", "property": "plasma frequency and Fermi velocity", "method": {"name": "r²SCAN+rVV10", "program": "The DFT code and BoltzTraP2 26.3.1", "known_error": "In our tests on 28 metals, its plasma frequencies missed the measured ones by 13% in the median and were mostly too high, most of all in the magnets Fe and FeSn, at 1.7 and 2.6 times the measured."}, "notes": ["BoltzTraP2 interpolated the bands from 1080 irreducible k-points. The sums over the Fermi surface are at 300 K, without spin–orbit coupling. The plasma frequency is Drude's, unscreened. All electrons are taken to have one mean free path λ, which isn't calculated. Correlations that make electrons heavier are left out."], "values": {"plasma_frequency_eV": 3.7, "rms_fermi_velocity_1e5_m_per_s": 5.97, "resistivity_times_mean_free_path_1e-16_ohm_m2": 23.2, "lowest_plasma_frequency_eV": 2.43, "highest_plasma_frequency_eV": 4.35, "resistivity_times_mean_free_path_along_best_axis_1e-16_ohm_m2": 17.4, "resistivity_times_mean_free_path_along_worst_axis_1e-16_ohm_m2": 47.4}, "structure": {"cell": {"a": 4.819, "b": 19.092, "c": 4.816}, "sites": [["Ba", "4c", 0, 0.1048, 0.25], ["Pd", "4c", 0, 0.3166, 0.25], ["Sn", "4c", 0, 0.749, 0.25], ["Sb", "4c", 0, 0.4549, 0.25]], "relaxed_in": "r²SCAN+rVV10", "starting_structure": "a calculated one from the Open Quantum Materials Database"}, "ground_state": {"method": "r²SCAN+rVV10", "program": "dft", "energy_above_hull_meV_per_atom": 12, "magnetic_order": "none"}, "notes_on_the_results": {"notes": ["The plasma frequency is 4.35 eV along a, 4.03 along c and 2.43 along b, with a root mean square of 3.70. On their own k-mesh, these sums have 0.41 states per eV and atom at the Fermi level.", "The resistivity times λ is 17.4 × 10⁻¹⁶ Ω m² along a, 19.7 along c and 47.4 along b, with a harmonic mean of 23.2."]}, "run_times": {"this_property": ["r²SCAN+rVV10 single point with band energies, 7 runs (8 atoms, 196 k-points): from 10 s (bands at 65 k-points) to 29 s (bands at 1,080 k-points) on 16 vCPUs (AMD EPYC), summing to 2.5 min.", "BoltzTraP2, band interpolation and Boltzmann transport, 4 runs (8 atoms, 5 bands): from 4 s (65 irreducible k-points) to 13 s (1,080 irreducible k-points) on 4 vCPUs (Intel Xeon), summing to 28 s.", "Together these used 42 vCPU-minutes."]}}